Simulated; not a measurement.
{"step": "CH2CH* → CH2C* + H*", "face": "CsCl-type RuSi(110)", "about": "Part of a network of reactions for the thermal atomic layer deposition of RuSi on itself. The slab was cut from the crystal at rev-vdW-DF2's lattice (a = 2.931 Å), and is 6.3 Å thick, with its lowest 50% of atoms held and Ru and Si outermost. In rev-vdW-DF2 it had the lowest surface energy of 8 endings of 5 low-index faces that aren't polar, each in its smallest cell, at chemical potentials midway between those of the film's equilibria with its two neighbouring solids. In rev-vdW-DF2's tests of this slab with Cl, CO and an adatom, a finer k-mesh than the energies' moved an energy of adsorption by up to 0.03 eV (1.5%), a wider cell (where the site was the same) by 0.02 eV (1.1%), and more held layers by 0.04 eV (2.2%), where the percentages are of those energies' mean size. The film is taken to be this form of the crystal, though it may grow in another, or be amorphous.", "method": "Plane-wave PAW DFT in our DFT code. rev-vdW-DF2 made the structures and vibrations, from starts that learned potentials proposed, and r²SCAN+rVV10, optB88-vdW and RPBE are single points on those structures. optB88-vdW is close kin to rev-vdW-DF2, so their agreement shows little, and RPBE has no dispersion, so it binds large fragments too weakly. A star marks what is adsorbed. Each fragment is alone in its cell on a clean face, where a film that grows is crowded and rough. Energies are electronic, with no zero-point energy unless they say so. The slab is Ru32Si32, with its lowest 32 atoms held, in a cell of 0.97 nm² by 22.5 Å, with a dipole correction. Its k-mesh is 2×2 shifted for structures and 3×3 for energies, which are extrapolated from a Gaussian smearing of 0.2 eV. Each energy had a search for lower electronic states. rev-vdW-DF2's also tested for a magnet, and the other methods have spin only where it found one. Wavenumbers are with the slab held still, so by the reduced mass the stretch of a bond to one of its atoms is too low, by up to about half where that atom is much the lighter. Reactants and products are each at their lowest found, and apart, from runs that aren't among those timed here. Atoms count as bonded within 1.22 times the sum of their covalent radii plus 0.1 Å, and hollows of different stacking aren't told apart.", "search": "The learned potential PET-MAD began 18 scans and 40 guesses with the bonds half made, and refined the lowest, which it also tried at 24 other places. Another learned potential climbed from 32 copies of the lowest tops. DFT tried 1 of the lowest paths, and a lower one may exist. Moves between sites and conformers are taken to be faster than the step. One calculator jumped between all these structures, which is the likely cause of any warning on its trajectory's energy.", "known_errors": ["Against 15 barriers of small molecules on Ru, Rh, Ir and NiAl, derived from measurements (three are those of functionals that match molecular beams, one of them RPBE), the mean absolute error was 0.41 eV (46% of the mean size) in rev-vdW-DF2, 0.50 (55%) in r²SCAN+rVV10, 0.35 (39%) in optB88-vdW and 0.16 (18%) in RPBE. On average rev-vdW-DF2 put the 7 from the gas 0.56 eV (77%) too low, the 5 splittings on the surface 0.29 eV (31%) too low and the 3 recombinations 0.28 eV (22%) too high. In rev-vdW-DF2, 29 differences between them of over 0.2 eV (0.87 on average) were 58% off, and 86% had the right sign. So rev-vdW-DF2 missed our pass mark (0.2 eV and 25%, with differences under 50% off and 85% right in sign). RPBE met it. Trends between faces are barely tested. No measured case had a halogen, a precursor or a large ligand, or was on Mo or a silicide.", "A random 162 steps were searched again on PET-MAD alone, about three times as hard and from another seed. In rev-vdW-DF2 its top was over 0.1 eV lower (about 14% of a typical barrier) in 24, and that much higher in 11. Only 10 of the lower ones were converged saddles that lead to the products, and those were at most 0.5 eV lower.", "As a test of the program alone, VASP made r²SCAN+rVV10 single points on the same structures for 1099 steps of smaller fragments without spin. Its barriers differed from our DFT code's by a mean 0.004 eV (0.6% of their mean size), and by at most 0.03."], "outcome": "The top is a saddle that was converged on DFT's forces, with a negative curvature along its mode. DFT relaxations from its two sides gave the structures before and after it. Those could stop at 0.05 eV/Å, so either may be a shelf and no true minimum.", "top_above_the_reactants_eV": {"rev-vdW-DF2": 0.25, "r²SCAN+rVV10": 0.3, "optB88-vdW": 0.28, "RPBE": 0.3, "range": "0.05 eV, 18% of their mean size (0.05 eV without RPBE)"}, "reaction_energy_eV": {"rev-vdW-DF2": 0.04, "r²SCAN+rVV10": 0.1, "optB88-vdW": 0.03, "RPBE": 0.08, "range": "0.07 eV, of values near zero (0.07 eV without RPBE)", "signs": "too near zero to tell"}, "rates": {"about": "By transition-state theory, at kT/h over the highest in free energy of the top and the two sides, with no tunnelling, diffusion or count of equivalent paths. Where two fragments meet, a constant is per site, and is to be multiplied by both coverages. The adsorbate's atoms vibrate harmonically on a rigid slab, with imaginary modes and those under 50 cm⁻¹ raised to that, which understates the entropy of what is loosely bound.", "°C": [200, 300, 400], "forward": {"rev-vdW-DF2_zero_point_change_to_the_top_eV": -0.11, "rev-vdW-DF2_prefactor_over_the_top_at_300_°C_per_s": "8.7e+12", "log10_rate_constant_per_s": {"rev-vdW-DF2": [11.3, 11.6, 11.9], "r²SCAN+rVV10": [10.8, 11.2, 11.5], "optB88-vdW": [11.0, 11.4, 11.7], "RPBE": [10.8, 11.2, 11.5], "range": [0.5, 0.4, 0.4], "range_without_RPBE": [0.5, 0.4, 0.4]}}, "backward": {"rev-vdW-DF2_zero_point_change_to_the_top_eV": 0.0, "rev-vdW-DF2_prefactor_over_the_top_at_300_°C_per_s": "4.6e+12", "log10_rate_constant_per_s": {"rev-vdW-DF2": [10.4, 10.8, 11.1], "r²SCAN+rVV10": [10.5, 10.9, 11.1], "optB88-vdW": [10.0, 10.5, 10.8], "RPBE": [10.4, 10.8, 11.1], "range": [0.5, 0.4, 0.3], "range_without_RPBE": [0.5, 0.4, 0.3]}}}, "in_rev-vdW-DF2": {"apart": {"CH2CH*": "C to 2 Ru and 1 Si; H to 1 Ru; C to 1 Ru", "CH2C*": "C to 2 Ru and 1 Si; C to 1 Ru", "H*": "H to 1 Ru"}, "along_the_path": {"before": {"eV_against_the_top_on_the_structures_mesh": -0.27, "parting_C1–H2_Å": 1.16, "bonded": "C to 2 Ru and 1 Si; H to 1 Ru; C to 1 Ru"}, "top": {"eV_against_the_top_on_the_structures_mesh": 0.0, "parting_C1–H2_Å": 1.62, "bonded": "C to 2 Ru and 1 Si; H to 1 Ru; C to 1 Ru"}, "after": {"eV_against_the_top_on_the_structures_mesh": -0.2, "parting_C1–H2_Å": 2.38, "bonded": "C to 2 Ru and 1 Si; H to 1 Ru; C to 1 Ru"}}, "at_the_top": {"bonds_to_the_slab_Å": {"C1–Si(s)": [1.85], "C1–Ru(s)": [2.1, 2.16], "H2–Ru(s)": [1.66], "C3–Ru(s)": [2.27]}, "own_bonds_Å": {"C1–C3": 1.41, "C3–H4": 1.09, "C3–H5": 1.09}, "bader_charge_e": -1.02, "bader_charges_e": {"C1": -0.97, "H2": -0.04, "C3": -0.1, "H4": 0.04, "H5": 0.04}, "work_function_eV": {"clean": 5.14, "with_it": 4.82}, "d_band_centre_of_the_bonded_atoms_when_clean_eV": -1.33, "largest_move_of_a_slab_atom_Å": 0.3, "wavenumbers_cm-1": "713i 215 269 406 464 533 589 722 889 1025 1275 1438 1856 3014 3093", "structure_Å": "C1 0.00 0.00 1.13; H2 -0.22 -1.54 1.59; C3 0.93 0.51 2.06; H4 1.55 -0.17 2.65; H5 0.76 1.49 2.51; Si(s) -1.20 0.89 0.06; Ru(s) 1.67 0.62 -0.08; Ru(s) 0.02 -1.74 -0.04"}}, "run_times": ["a search for a fragment's poses with the learned potential PET-MAD (69 atoms): 147 s on 16 vCPUs (AMD EPYC).", "a search for a step's saddles with the learned potential PET-MAD (69 atoms): 661 s on 16 vCPUs (AMD EPYC).", "rev-vdW-DF2 search for a saddle and its ends in our DFT code, with the learned potential PET-MAD choosing the steps (69 atoms): 218 s on 16 vCPUs (AMD EPYC).", "rev-vdW-DF2 relaxation of a slab in our DFT code (64 atoms): 22 s on 16 vCPUs (AMD EPYC).", "rev-vdW-DF2 single point on a slab in our DFT code, with a search for lower electronic states, 3 runs (64 to 69 atoms): 13 to 132 s each on 16 vCPUs (AMD EPYC).", "r²SCAN+rVV10 single point on a slab in our DFT code, with a search for lower electronic states, 2 runs (64 to 69 atoms): 57 to 93 s each on 16 vCPUs (AMD EPYC).", "optB88-vdW single point on a slab in our DFT code, with a search for lower electronic states, 2 runs (64 to 69 atoms): 25 to 36 s each on 16 vCPUs (AMD EPYC).", "RPBE single point on a slab in our DFT code, with a search for lower electronic states, 2 runs (64 to 69 atoms): 15 to 20 s each on 16 vCPUs (AMD EPYC).", "searches for saddles and their ends with a learned potential, and not DFT (69 atoms): 22 s on one shared H100.", "rev-vdW-DF2 force constants of an adsorbate by finite differences in our DFT code (69 atoms): 223 s on 16 vCPUs (AMD EPYC)."]}